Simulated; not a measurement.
{"property": "adsorption energy", "adsorbate": "HBr", "adsorbate_name": "hydrogen bromide", "adsorbate_formula": "HBr", "surface": "bare TiN(100)", "series": ["Adsorption of the hydrides of Ge, As, Se and Br on bare TiN(100), changing the element", "Adsorption of the hydrogen halides on bare TiN(100), changing the halogen", "Adsorption of HBr on the bare (100) faces of cubic nitrides and carbides, changing the compound", "Adsorption of HBr on the metals, nitrides and oxides that meet in selective deposition, changing the surface"], "definition": "The energy of the slab with one adsorbate, less those of the relaxed clean slab and the free adsorbate, so that a negative one means binding. It has no zero-point, thermal or spin–orbit term.", "method": "Plane-wave PAW DFT, with a dipole correction and Gaussian smearing of 0.2 eV, extrapolated to none. r²SCAN+rVV10 relaxed the slabs at a cutoff of 570 eV with a shifted 2×2 mesh, and their energies are single points with a Γ-centred 3×3 mesh. rev-vdW-DF2, vdW-DF2 and RPBE each relaxed the lowest structure and its references again, with no search of its own (so a looser form may be lower in it) and with the slab scaled to its own lattice, at 510 eV (570 for vdW-DF2). The free adsorbate is in a box, at Γ with 0.01 eV of smearing. The DFT code's cutoffs are the middle of a smooth edge, and its single points have its search for lower electronic states. The slab's runs have no spin.", "slab": "The slab was cut from the bulk crystal, with 4 atomic layers. The lowest 2 are held at the bulk's places. Its cell has 52 Ti and 52 N, and one adsorbate on one side, which is 0.86 per nm².", "search": "The learned potential PET-MAD with D3 and another learned potential proposed poses from 208 starts and 24 further moves. DFT took a few steps in 16 trials, and went on to relax 12. The search was for the whole molecule, and didn't look for its reactions, whose products may lie much lower. Whichever whole structure was lowest was relaxed further, with a tolerance of 0.005 eV/Å, and 1 that then reacted was dropped, with any similar ones. Starts were put in contact, so a barrier may lie between the gas and a structure here.", "known_errors": "Against 5 measured energies of small molecules on RuO₂, IrO₂ and TiN, r²SCAN+rVV10 failed our check. It missed them by 0.47 eV on average (41% of their mean), mostly binding too strongly. The other methods' errors in the energies were 31% in rev-vdW-DF2, 17% in vdW-DF2 and 36% in RPBE. None of those adsorbates split or took the slab's atoms. Against the RPA on its own structures, on Cu, Ru, Mo and TiN, r²SCAN+rVV10 bound molecules more strongly by 0.42 eV on average (44%, in 38 cases), and atoms and radicals by 0.45 eV (12%, in 17). rev-vdW-DF2 did so by 21% and 13%. In 70 random cases, two searches that were at least as thorough as this one differed by over 0.05 eV in five (by up to 1.2 eV, or about 50%), and in a sixth only one of them found a minimum with the molecule whole. So a lower structure is missed in a few per cent or more. In 25 cases, 1.3 to 2 times the area moved the energy by 0.02 eV on average (1%), and 0.19 at most. On ten metallic faces two more held layers moved CO's and O's energies by 0.06 eV on average (2%), and by 0.13 at most. ", "outcome": "Each start reacted when DFT relaxed it, or ended in or near a structure that reacted when it was relaxed further, so there is no value for the whole adsorbate. The rest is for the lowest product of those starts or of the same at other sites, which needn't be the lowest that there is.", "energy_of_that_product_eV": {"r²SCAN+rVV10": -1.9, "rev-vdW-DF2": -1.48, "vdW-DF2": -1.78, "RPBE": -1.08}, "agreement": "The 4 functionals agree on the sign. They span 0.82 eV, or 43% of r²SCAN+rVV10's value.", "in_r²SCAN+rVV10": {"geometry": {"about": "A bond here is a distance within 0.4 Å of the sum of two covalent radii, or 0.3 Å with H.", "binding": "It is split into Br (bonded to the surface's Ti) and H (bonded to the surface's Ti). Within the adsorbate 1 Br–H bond opened.", "bonds_to_the_surface": {"adsorbate Br to surface Ti (which had 5 N among its neighbours)": {"ang": [2.52], "bond_index_ICOBI": [0.66]}, "adsorbate H to surface Ti (which had 5 N among its neighbours)": {"ang": [1.75], "bond_index_ICOBI": [0.72]}}, "height_of_its_lowest_Br_over_the_outermost_N_and_Ti_ang": 2.64, "largest_move_in_the_slab_but_for_H_ang": {"Ti": 0.23}, "shortest_distance_to_its_periodic_images_ang": 6.72}, "rVV10's_term_within_the_whole_eV": -0.16, "bader_charges_e": {"net_on_the_adsorbate's_atoms": -1.19, "at_its_closest_bonds_before_and_after": {"adsorbate Br": [-0.13, -0.68], "adsorbate H": [0.13, -0.51], "surface Ti (which had 5 N among its neighbours)": [1.84, 1.93]}}, "dipole_of_the_free_adsorbate_debye": 0.83, "work_function_clean_and_covered_eV": [2.78, 4.26], "d_band_centre_of_the_clean_site_from_the_fermi_level_eV": {"Ti": 0.83}, "other_relaxed_structures": [{"binding": "It is split into Br (bonded to the surface's Ti) and H (bonded to the surface's N). Within the adsorbate 1 Br–H bond opened.", "energy_from_the_same_zero_eV": -1.58}], "structure": {"about": "In Å, from the slab's nearest atom, with z along the outward normal.", "cell_ang": [[10.77, 0.0, 0.0], [0.0, 10.77, 0.0], [0.0, 0.0, 23.0]], "adsorbate": ["Br -4.98 3.33 2.49", "H 0.01 -0.01 1.75"], "nearest_atoms_of_the_slab": ["Ti 0.00 0.00 0.00", "Ti -4.97 3.31 -0.02", "N 0.42 -2.08 -0.11", "N 2.08 0.42 -0.11", "N -2.08 -0.42 -0.11", "N -0.41 2.08 -0.11", "N -5.39 5.40 -0.13", "N -7.05 2.89 -0.13", "N -2.88 3.73 -0.13", "N -4.55 1.23 -0.13", "Ti 2.49 -1.66 -0.22", "Ti -1.65 -2.49 -0.22", "Ti 1.65 2.48 -0.22", "Ti -2.49 1.66 -0.21"]}}, "as_the_other_functionals_relaxed_it": {"rev-vdW-DF2": {"lattice_longer_by_percent": 0.1, "bond_from_its_Br_to_Ti_ang": 2.52}, "vdW-DF2": {"lattice_longer_by_percent": 2.5, "bond_from_its_Br_to_Ti_ang": 2.56}, "RPBE": {"lattice_longer_by_percent": 1.2, "bond_from_its_Br_to_Ti_ang": 2.56}}, "orbital_levels_from_the_vacuum_eV": {"about": "An empty level within 1.2 eV of the vacuum is left out.", "r²SCAN+rVV10": {"free_adsorbate": {"highest_filled": -7.74}}}, "runs_below": "They are those on the slab with its adsorbate, and any that ran out of memory. The references' had like inputs, and are left out with their warnings. The first steps were stopped after six on purpose, which the DFT code can call a failure.", "run_times": ["relaxations with a learned potential, and not DFT (106 atoms): 20 s on one shared H100.", "search for poses with the learned potential PET-MAD-S 1.6.0 and D3 (106 atoms): 444 s on 16 vCPUs (AMD EPYC).", "r²SCAN+rVV10 first steps from several poses in the DFT code, 5 runs (106 atoms): 239 to 819 s each on 8 vCPUs (AMD EPYC).", "r²SCAN+rVV10 relaxation, 12 runs (106 atoms): 83 to 722 s each on 8 vCPUs (AMD EPYC).", "r²SCAN+rVV10 forces at displaced structures, for vibrations, in the DFT code (106 atoms): 766 s on 8 vCPUs (AMD EPYC).", "run in the DFT code that needed more memory, 2 runs: 380 to 618 s each on 8 vCPUs (AMD EPYC).", "r²SCAN+rVV10 single point, 2 runs (106 atoms): 298 to 437 s each on 16 vCPUs (AMD EPYC, Intel Xeon).", "r²SCAN+rVV10 single point, 2 runs (106 atoms): 297 to 462 s each on 8 vCPUs (AMD EPYC).", "rev-vdW-DF2 relaxation (106 atoms): 101 s on 8 vCPUs (AMD EPYC).", "rev-vdW-DF2 single point (106 atoms): 238 s on 8 vCPUs (Intel Xeon).", "vdW-DF2 relaxation (106 atoms): 241 s on 8 vCPUs (AMD EPYC).", "vdW-DF2 single point (106 atoms): 185 s on 8 vCPUs (Intel Xeon).", "RPBE relaxation (106 atoms): 78 s on 8 vCPUs (AMD EPYC).", "RPBE single point (106 atoms): 92 s on 8 vCPUs (AMD EPYC)."]}